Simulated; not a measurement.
{"formula": "BaNiO2", "space_group": "Cmcm", "property": "Seebeck coefficient against doping and temperature", "of": {"carriers": "holes"}, "method": {"name": "Boltzmann equation at a constant relaxation time, on HSE06's bands with spin–orbit coupling, as our own script fitted them to its levels and r²SCAN's", "program": "The DFT code and BoltzTraP2 26.3.1", "known_error": "In our only tests with gaps over 1 eV in r²SCAN, on three oxides and TiCoSb, whose gaps reach 2.2 eV, it fell short of all 14 measured coefficients, typically by a third."}, "notes": ["BoltzTraP2 interpolated the bands from 276 k-points that symmetry leaves distinct, and misses further points near the edges by about 1 meV.", "Each mass is that of one parabolic band with as many holes and the same conductivity or Seebeck coefficient.", "While one sign of carrier conducts, the coefficient depends on how the relaxation time changes with energy, and not on its length. The second set of values has scattering in proportion to the density of states, which in doped crystals missed measurements by more, nearly always falling short, and sometimes had the wrong sign.", "Doping only moves the Fermi level in the static crystal's bands, which is crude at 10²¹ per cm³. Phonon drag and polarons are left out, and whether the crystal can be so doped or so heated isn't calculated.", "The remaining notes are on the crystal's structure and ground state.", "In a compound of low-spin Fe, Co or Ni without moments, the gap in r²SCAN+U can be too wide as well as too narrow."], "caution": "Some of these results are doubtful; see the notes after them.", "structure": {"cell": {"a": 5.73, "b": 9.231, "c": 4.749}, "sites": [["Ba", "4c", 0, 0.3456, 0.25], ["Ni", "4a", 0, 0, 0], ["O", "8g", 0.2196, 0.0804, 0.25]], "relaxed_in": "r²SCAN+U (U = 2.4 eV on Ni)", "starting_structure": "a calculated one from the Materials Project"}, "values": {"seebeck_coefficient_microvolt_per_K": null}, "ground_state": {"method": "r²SCAN+U", "program": "dft", "energy_above_hull_meV_per_atom": 22, "magnetic_order": "none"}, "notes_on_the_results": {"notes": ["The fit to HSE06's levels misses by more than our check allows. So the figures are only a guide, and aren't counted as this crystal's values.", "The bands are r²SCAN's, corrected by a fit to HSE06's own levels at 97 k-points. Near the edges the fit misses a point that is left out of it by about 32 meV, on average.", "The bands have a gap of 2.66 eV, against a gap of 0.80 eV in r²SCAN with spin–orbit coupling.", "Within 0.3 eV of their top, the valence bands have maxima at Γ (one valley). Near the conduction band's bottom the fit misses one of HSE06's own levels by 147 meV.", "The values without an axis are for grains of all orientations side by side. It can conduct under 5% as well along b as it does at best, so the coefficient there is of little use.", "The highest power factor is sought among the dopings of 10¹⁷ to 10²¹ per cm³ that give the coefficient the carriers' own sign, and leave the Fermi level within 0.5 eV of the gap. At 900 K it is still rising at one of those limits."]}, "run_times": {"this_property": ["r²SCAN single point, 2 runs (8 atoms): 7 s (72 k-points) and 17 s (300 k-points) on 4 vCPUs.", "r²SCAN single point with band energies, 2 runs (8 atoms, 216 k-points): 13 s (bands at 4 k-points) and 26 s (bands at 173 k-points) on 4 vCPUs (Intel Xeon).", "r²SCAN+SOC single point with band energies, 7 runs (8 atoms, 150 k-points): from 16 s (bands at 12 k-points) to 40 s (bands at 133 k-points) on 16 vCPUs (AMD EPYC), summing to 3.2 min.", "Gaussian-process model of a hybrid's correction to the bands, 5 runs: 1 to 2 s each on 4 vCPUs (Intel Xeon), summing to 7 s.", "HSE06+SOC single point with band energies, 4 runs (8 atoms, 36 k-points, light settings): from 5.8 min to 7.8 min (both of those: bands at 20 k-points) on 16 vCPUs (AMD EPYC), summing to 26 min.", "BoltzTraP2, band interpolation and Boltzmann transport (8 atoms, 7 bands, 276 irreducible k-points): 5 s on 4 vCPUs (Intel Xeon).", "BoltzTraP2, band interpolation and search for valleys (8 atoms, 7 bands, 276 irreducible k-points): 3 s on 4 vCPUs (Intel Xeon).", "Together these used 7.9 vCPU-hours."]}}